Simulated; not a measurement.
{"formula": "C6H6O6U", "space_group": "Pnnm", "property": "Bader charges", "method": {"name": "r²SCAN+rVV10, with Bader's analysis of the density", "program": "our DFT code", "known_error": "In our tests on over 100 crystals, our DFT code's and VASP's mean charges of an element differed by 0.01 e in the median, and by about 0.3 e at most, in perchlorates, where our DFT code's match a calculation with all the electrons."}, "notes": ["Sites are numbered by element in the order of the structure's list, and are given only where an element's atoms differ by 0.05 e or more.", "A Bader charge is not an oxidation state: in a salt it's usually smaller, and in an alloy it also counts how the atoms share the space.", "Our own script averages the atoms' charges, and gives any maximum of the density on a bond between two like atoms of a non-metal or metalloid to those atoms.", "The values leave out spin–orbit coupling.", "The remaining notes are on the crystal's structure and ground state.", "The gap in r²SCAN+rVV10 is typically 20 to 30% too narrow, by our tests.", "With spin–orbit coupling a gap in r²SCAN+rVV10 is usually too narrow, so it needn't be nearer the real one than the gap without."], "caution": "The crystal's structure or ground state is in some doubt; see the notes after the results.", "values": {"mean_charges_e": {"U": 3.11, "H": 0.1, "C": 0.52, "O": -1.14}, "charges_of_unlike_sites_e": {"C1": 1.62, "C2": -0.05, "C3": -0.02, "C4": -0.07, "C5": -0.04, "C6": 1.66, "O1": -1.27, "O2": -1.23, "O3": -1.25, "O4": -1.26, "O5": -0.9}, "mean_basin_volumes_Å3": {"U": 14.9, "H": 6.1, "C": 9.8, "O": 16.7}}, "structure": {"cell": {"a": 9.785, "b": 13.15, "c": 6.594}, "sites": [["U", "4g", 0.2167, 0.0249, 0], ["H", "4g", 0.0821, 0.3854, 0], ["H", "4g", 0.0969, 0.5654, 0], ["H", "4g", 0.1826, 0.742, 0], ["H", "4g", 0.3194, 0.2989, 0], ["H", "4g", 0.3671, 0.6909, 0], ["H", "4g", 0.4288, 0.414, 0], ["C", "4g", 0.0177, 0.1892, 0], ["C", "4g", 0.0272, 0.6291, 0], ["C", "4g", 0.0748, 0.7239, 0], ["C", "4g", 0.4208, 0.3319, 0], ["C", "4g", 0.4673, 0.7258, 0], ["C", "4g", 0.4702, 0.8377, 0], ["O", "4g", 0.0298, 0.9021, 0], ["O", "4g", 0.1456, 0.2002, 0], ["O", "4g", 0.3554, 0.8829, 0], ["O", "4g", 0.4182, 0.114, 0], ["O", "8h", 0.2139, 0.0251, 0.2687]], "relaxed_in": "r²SCAN+rVV10", "starting_structure": "a measured one from the Crystallography Open Database"}, "ground_state": {"method": "r²SCAN+rVV10", "program": "our DFT code", "energy_above_hull_meV_per_atom": 230, "magnetic_order": "none"}, "notes_on_the_results": {"notes": ["The remaining notes are on the crystal's structure and ground state.", "Its volume ends 7% smaller and its cell's c ends 7% shorter than in the measured structure from which it began. The calculation leaves out thermal and zero-point expansion.", "The ground state's band edges weren't searched for again with spin–orbit coupling, so its gap with that may be too wide."]}, "run_times": {"this_property": ["Our DFT code, r²SCAN+rVV10 single point with Bader charges (76 atoms, 48 k-points): 48 s on 16 vCPUs (AMD EPYC)."]}}